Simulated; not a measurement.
{"subject": "A step of wet etching: the Hf–O bond of Hf(OH)₃–OHf(OH)₃, attacked in water by OH⁻, with 1 further water molecule", "context": "The cluster is a free molecule that stands for one site of HfO₂, with no lattice to hold it. A metal starts with at most four neighbours here, fewer than it has in many solids, and so may react far more easily than its film. Its levels include its uptake of water, which is taken to be fast, so they aren't like for like with a nonmetal's. It can take up only the case's own few waters, which it shares with any second metal, so it may still have too few. The etchant is met in TMAH, KOH and ammonia baths. Clusters and etchants are crossed systematically, so this needn't be a workable etch, and one step's rate isn't a film's etch rate.", "cluster_smiles": "[OH][Hf]([OH])([OH])[O:2][Hf:1]([OH])([OH])[OH]", "etchant_smiles": "[OH-:3]", "numbered_atoms": "1 is the centre, 2 leaves it, and 3 or an atom like it attacks. Protons on N, O, S and halogens are free to move, so the names are of the starting forms.", "total_charge": -1, "method": {"search": "A learned potential (OrbMol-v2), with a correction for the solvent that we fitted to DFT, searched at random for the complexes, intermediates and saddles, with protons passing directly or by way of the other molecules. It kept only paths on which the named etchant breaks the named bond, though a water may bind the centre too, and which leave the cluster's other bonds whole. So an attack by another of the molecules, on another bond or on a capping group may be faster. It also left out structures with a further bridge to a metal, which can be much lower. Most of that search ran on a quicker network that we taught to copy the potential, which then refined the lowest. A second search tried more of the waters on each metal, and other ways of sharing them and their protons, at the minima and saddles of the likelier paths, and a third did so again at those that then seemed to decide the barrier. DFT converged those that seemed clearly lower, and ωB97M-V chose among them. B3LYP-D4 binds each of a metal's ligands about 10 kJ/mol more weakly than ωB97M-V. That, and its liking for H₃O⁺, were then allowed for in choosing those forms, the paths and the side wells. All structures are closed shells, so no path by way of radicals, or of the solid's own electrons and holes, was searched.", "structures_and_vibrations": "B3LYP-D4 in PySCF, in a C-PCM continuum of water with SMD's radii (but at least 2 Å for metals), then converged the lowest candidates, followed each saddle downhill to both its ends by relaxations in short steps, and gave the vibrations, by differences of its forces. Its basis is def2-SVP on H to F, and def2-TZVP on heavier atoms without the main groups' f functions, with diffuse functions on N, chalcogens and halogens. Every structure, vibration and energy here is from DFT or beyond. ", "energies": "Final energies are single points by PySCF, in the def2-TZVPD basis with density fitting, in SMD's continuum of water at 25 °C, with SMD18's radii for Br and I and at least 2 Å for each metal. Elements past Kr have def2's scalar-relativistic core potentials, and there is no other relativity, no spin–orbit coupling and no counterpoise correction. The second continuum is C-PCM, with 1.2 times the van der Waals radii (1.32 Å for H, and at least 2.4 Å for metals) and no surface tensions. The values in a vacuum are on the same structures. There most ions with two or more negative charges don't bind their last electrons, which only the basis holds in. CCSD(T) is a composite estimate of its basis limit in a vacuum, with ωB97M-V's solvation energy added: Hartree–Fock in quadruple zeta, MP2's correlation extrapolated from triple and quadruple zeta (both by PySCF), and Psi4's DLPNO-CCSD(T) less its local MP2 in triple zeta, with its normal cut-offs, but for a tight one on pairs and looser ones on triples. The bases are jun-cc-pV(n+d)Z for H, B to F and Al to Cl, cc-pwCVnZ for the d block, and aug-cc-pwCVnZ less its highest diffuse shell for the heavier p block, with core potentials from Cu on. The d block's outer cores and the heavier p block's d shells are correlated, and other cores are frozen. On 14 small reactions of ours, the local approximation was 0.014 eV (0.6% of their mean size) from canonical CCSD(T) on average, and at most 0.04 eV (3%), and bound every complex a little too weakly.", "charges_and_bond_orders": "Charges, Wiberg's bond orders (both in intrinsic atomic orbitals) and frontier levels are ωB97M-V's in SMD. Atoms are numbered by their lines in that point's own structure, and angles are in degrees.", "free_energies": "A free energy adds to each method's energy the zero-point and thermal terms of a rigid rotor and harmonic oscillator, with Grimme's free-rotor entropy for soft modes, at 1 mol/L. Each state is the lowest arrangement that was found for it, with no symmetry number or entropy of conformers, so values are for one bond. Changes of conformer and of hydrogen bonds, the moves of protons away from an intermediate's centre or within the reactants' and products' complexes, and a metal's uptake of water are all taken to be fast.", "barriers_and_rates": "The barrier is the largest rise in free energy along the path, from the separate reactants, their complex, or any intermediate that is reached before that rise's top. B3LYP-D4, with estimated thermal terms, judges which minima off the path are so reached. But where such a minimum seemed deep enough to raise the barrier, and its way in lay within about 30 kJ/mol of that top, ωB97M-V at 25 °C settles it for all methods. Every method's barrier is along the path that is lowest by ωB97M-V, which needn't be its own lowest. Rates are Eyring's, with no tunnelling or recrossing. The continuum is that of pure water at 25 °C at every temperature, which is a rough stand-in for a hot or concentrated bath, and its own entropy is counted in the energy. Bringing molecules together costs a gas's entropy here, so a barrier from the separate reactants probably grows too fast with temperature, by roughly 15 kJ/mol in 100 K, and these rates give no reliable activation energy."}, "known_errors": "These calculations missed their check against measurements, in every method. On 31 measured rates of molecules in water, ωB97M-V's barriers are 13 kJ/mol (17%) off on average, which is over a hundredfold in rate. It orders 49 of 53 clearly different pairs of molecules' rates rightly, but its differences are about as far off as the measured ones are large. Against 19 etch rates of Si, Ge and their compounds, each taken as one site's barrier, it's 27 kJ/mol (30%) off, and orders only 16 of 21 clear pairs rightly, so it doesn't predict selectivities. Its 22 activation energies are 30 kJ/mol (51%) too low on average. No molecule tested an oxidation, fluoride's attack on Si, or any bond of Si or Ge but Si–O, and nothing tested HfO₂, ZrO₂, a low-k film or any III–V compound but AlN. For metals, ωB97M-V's barriers are 15 kJ/mol (29%) too low on average for eight exchanges on dissolved Al and Ga. Against nine etch rates of metals' oxides they are 44 (54%) too low, and order only 8 of 14 clear pairs rightly. The continuum alone hydrates a small ion too weakly, so with few waters the separate reactants lie too high, by tens of kJ/mol where there are none, and the levels above them are too low. The barrier can still be much higher, with so little water to carry a proton or hydrate the group that leaves. Water's own path also runs in such a bath, so a barrier above water's doesn't mean that this etchant slows the step. In our own tests, three new searches in place of the one, with an earlier and less thorough way of following them up, moved 102 barriers by 4 kJ/mol (6%) on average, 13 of them by over 10, and by at most 26. Converging and vibrating the structures again in a triple-zeta basis on every atom moved 21 smaller cases' barriers by 1.2 kJ/mol (1.4%) on average, and by at most 4. The forces leave out the grid's response. Adding it, on a finer grid, moved 34 structures' free energies by 0.3 kJ/mol on average (0.4% of a typical barrier), and by at most 3.", "separate_reactants": {"about": "The zero of every level is the cluster alone at 1 mol/L, and the etchant together with its waters at 1 mol/L, each in the continuum. Its metal has taken up no more water there, so the other levels include any that it then binds.", "cluster": {"centre": "Hf6", "centre's_charge": 1.86, "centre's_neighbours": [{"atoms": "Hf6–O5", "group": "O(Hf), which leaves", "length_ang": 1.968, "bond_order": 0.92, "charge": -0.86, "hydrogen_bonds_accepted": 0}, {"atoms": "Hf6–O7", "group": "OH", "length_ang": 1.984, "bond_order": 0.88, "charge": -0.87, "hydrogen_bonds_accepted": 0, "angle_from_the_leaving_atom": 113}, {"atoms": "Hf6–O8", "group": "OH", "length_ang": 2.009, "bond_order": 0.8, "charge": -0.87, "hydrogen_bonds_accepted": 1, "angle_from_the_leaving_atom": 103}, {"atoms": "Hf6–O9", "group": "OH", "length_ang": 1.998, "bond_order": 0.85, "charge": -0.88, "hydrogen_bonds_accepted": 0, "angle_from_the_leaving_atom": 109}], "highest_filled_eV": -10.87, "lowest_empty_eV": 0.514}, "etchant_with_its_waters": {"molecules": "OH⁻ + H₂O", "highest_filled_eV": -9.357}}, "mechanism": "hydrolysis, in which the metal's uptake of water isn't counted as a step of its own", "lowest_path_found": [{"point": "the reactants' complex", "molecules": "Hf₂H₉O₉⁻", "free_energy_at_25_C_kJ_per_mol": {"ωB97M-V": -108.1, "PBE0-D3(BJ)": -87.9, "r²SCAN-D4": -101.7, "LC-ωPBE-D3(BJ)": -100.8, "ωB97M-V in C-PCM": -164.1}, "energy_without_thermal_terms_by_ωB97M-V_kJ_per_mol": -175.2, "centre": "Hf6", "centre's_charge": 1.76, "centre's_neighbours": [{"atoms": "Hf6–O5", "group": "OH(Hf), which leaves", "length_ang": 2.21, "bond_order": 0.43, "charge": -0.83, "hydrogen_bonds_accepted": 0}, {"atoms": "Hf6–O7", "group": "OH", "length_ang": 2.033, "bond_order": 0.81, "charge": -0.89, "hydrogen_bonds_accepted": 0, "angle_from_the_leaving_atom": 175}, {"atoms": "Hf6–O8", "group": "OH", "length_ang": 2.018, "bond_order": 0.8, "charge": -0.93, "hydrogen_bonds_accepted": 0, "angle_from_the_leaving_atom": 86}, {"atoms": "Hf6–O9", "group": "OH", "length_ang": 2.019, "bond_order": 0.8, "charge": -0.93, "hydrogen_bonds_accepted": 0, "angle_from_the_leaving_atom": 88}, {"atoms": "Hf6–O11", "group": "OH", "length_ang": 2.051, "bond_order": 0.74, "charge": -0.93, "hydrogen_bonds_accepted": 0, "angle_from_the_leaving_atom": 85}]}, {"point": "saddle 1", "what": "Between the two ends of its descents, Hf6–O5 breaks.", "unstable_mode_per_cm": "73i", "that_mode_mostly_changes": ["O5–Hf6"], "free_energy_at_25_C_kJ_per_mol": {"ωB97M-V": -48.8, "PBE0-D3(BJ)": -39.5, "r²SCAN-D4": -50.1, "LC-ωPBE-D3(BJ)": -42.8, "ωB97M-V in C-PCM": -94.7}, "energy_without_thermal_terms_by_ωB97M-V_kJ_per_mol": -117.1, "centre": "Hf6", "centre's_charge": 1.83, "centre's_neighbours": [{"atoms": "Hf6–O5", "group": "OH(Hf), which leaves", "length_ang": 3.285, "bond_order": 0.05, "charge": -0.89, "hydrogen_bonds_accepted": 1}, {"atoms": "Hf6–O7", "group": "OH", "length_ang": 1.999, "bond_order": 0.89, "charge": -0.86, "hydrogen_bonds_accepted": 0, "angle_from_the_leaving_atom": 166}, {"atoms": "Hf6–O8", "group": "OH", "length_ang": 1.983, "bond_order": 0.88, "charge": -0.9, "hydrogen_bonds_accepted": 0, "angle_from_the_leaving_atom": 82}, {"atoms": "Hf6–O9", "group": "OH", "length_ang": 1.98, "bond_order": 0.89, "charge": -0.91, "hydrogen_bonds_accepted": 0, "angle_from_the_leaving_atom": 74}, {"atoms": "Hf6–O11", "group": "OH", "length_ang": 2.01, "bond_order": 0.81, "charge": -0.92, "hydrogen_bonds_accepted": 0, "angle_from_the_leaving_atom": 58}]}, {"point": "the products' complex", "molecules": "HfH₅O₅⁻ + HfH₄O₄", "free_energy_at_25_C_kJ_per_mol": {"ωB97M-V": -50.3, "PBE0-D3(BJ)": -44.0, "r²SCAN-D4": -52.9, "LC-ωPBE-D3(BJ)": -45.9, "ωB97M-V in C-PCM": -86.4}, "energy_without_thermal_terms_by_ωB97M-V_kJ_per_mol": -117.8, "centre": "Hf6", "centre's_charge": 1.85, "centre's_neighbours": [{"atoms": "Hf6–O5", "group": "OH(Hf), which leaves", "length_ang": 3.843, "bond_order": 0, "charge": -0.89, "hydrogen_bonds_accepted": 1}, {"atoms": "Hf6–O7", "group": "OH", "length_ang": 1.98, "bond_order": 0.88, "charge": -0.91, "hydrogen_bonds_accepted": 0}, {"atoms": "Hf6–O8", "group": "OH", "length_ang": 1.995, "bond_order": 0.85, "charge": -0.91, "hydrogen_bonds_accepted": 0}, {"atoms": "Hf6–O9", "group": "OH", "length_ang": 1.986, "bond_order": 0.88, "charge": -0.91, "hydrogen_bonds_accepted": 0}, {"atoms": "Hf6–O11", "group": "OH", "length_ang": 2.006, "bond_order": 0.87, "charge": -0.87, "hydrogen_bonds_accepted": 0}]}], "barrier": {"at_25_C_kJ_per_mol": {"ωB97M-V": 59.3, "PBE0-D3(BJ)": 48.5, "r²SCAN-D4": 51.5, "LC-ωPBE-D3(BJ)": 58.0, "ωB97M-V in C-PCM": 77.8}, "range_over_the_methods_kJ_per_mol": 29.3, "that_range_as_percent_of_ωB97M-V's_barrier": 49, "by_ωB97M-V_it_runs": "from the reactants' complex to saddle 1", "its_parts_by_ωB97M-V_kJ_per_mol": {"energy_in_a_vacuum": 41.5, "the_continuum": 16.6, "zero_point_energy": -1.2, "thermal_enthalpy": -3.0, "minus_T_times_entropy": 5.5}, "the_same_rise_by_the_structures'_B3LYP-D4_kJ_per_mol": 53.7}, "rates": [{"celsius": 25, "barrier_by_ωB97M-V_kJ_per_mol": 59.3, "log10_of_the_rate_per_second_with_1_mol_per_L_of_etchant": {"ωB97M-V": 2.4, "PBE0-D3(BJ)": 4.3, "r²SCAN-D4": 3.8, "LC-ωPBE-D3(BJ)": 2.6, "ωB97M-V in C-PCM": -0.8}}, {"celsius": 80, "barrier_by_ωB97M-V_kJ_per_mol": 60.5, "log10_of_the_rate_per_second_with_1_mol_per_L_of_etchant": {"ωB97M-V": 3.9, "PBE0-D3(BJ)": 5.5, "r²SCAN-D4": 5.1, "LC-ωPBE-D3(BJ)": 4.1, "ωB97M-V in C-PCM": 1.3}}], "net_reaction": {"about": "That bond's reaction with the neutral reagent, between separate molecules in the continuum with no explicit water, each at 1 mol/L but for water, which is pure. Against eight measured equilibria, ωB97M-V's net reactions are 28 kJ/mol (109%) too favourable for the four in which HF replaces a borate's OH, and 6 (47%) off on average for the rest.", "smiles": "O + [OH][Hf]([OH])([OH])[O][Hf]([OH])([OH])[OH] >> [OH][Hf]([OH])([OH])[OH] + [OH][Hf]([OH])([OH])[OH]", "free_energy_at_25_C_kJ_per_mol": {"ωB97M-V": 4.7, "PBE0-D3(BJ)": 6.4, "r²SCAN-D4": 6.4, "LC-ωPBE-D3(BJ)": 4.1, "CCSD(T)": 12.6, "ωB97M-V in C-PCM": 1.8}, "energy_without_thermal_terms_by_ωB97M-V_kJ_per_mol": 36.6}, "starts_in_the_search": 9529, "series": ["M(OH)₃–OM(OH)₃, in which what changes is the element M", "Hf(OH)₃ bound to a metal through O, in which what changes is the group that leaves", "Hf(OH)₃–OHf(OH)₃ with each etchant"], "structures_ang": {"the separate cluster": ["O -1.800 1.002 2.934", "Hf -0.548 -0.175 1.911", "O -1.511 -1.560 0.855", "O 0.728 -0.978 3.224", "O 0.408 0.819 0.498", "Hf 0.603 0.547 -1.441", "O 2.437 0.015 -1.981", "O -0.698 -0.933 -1.832", "O 0.066 2.229 -2.377", "H -2.575 1.449 2.565", "H -1.360 -1.530 -0.115", "H 1.362 -1.684 3.034", "H 3.184 -0.222 -1.414", "H -0.691 -1.492 -2.621", "H 0.396 2.512 -3.241"], "the reactants' complex": ["O 0.541 3.083 -1.887", "Hf -0.162 1.492 -0.942", "O 0.724 1.933 0.850", "O 0.721 0.120 -2.181", "O -0.936 -0.266 0.086", "Hf 0.175 -1.858 1.142", "O 1.055 -3.409 2.118", "O 1.155 -2.128 -0.601", "O 0.979 -0.419 2.308", "O -2.129 1.947 -1.200", "O -1.679 -2.638 1.547", "H 0.857 3.873 -2.333", "H 1.337 2.678 0.912", "H 1.401 0.416 -2.803", "H 0.673 -4.214 2.488", "H 1.066 -1.397 -1.256", "H 0.945 0.481 1.908", "H -2.360 2.775 -1.644", "H -2.487 -2.267 1.170", "H -1.874 -0.204 0.317"], "saddle 1": ["O 0.804 2.756 -1.778", "Hf -0.514 1.406 -0.985", "O 0.285 1.795 0.888", "O 0.113 -0.127 -2.203", "O -1.663 -0.013 0.030", "Hf 0.496 -2.174 1.238", "O 1.404 -3.717 2.127", "O 1.280 -1.990 -0.574", "O 0.758 -0.495 2.255", "O -2.153 2.434 -1.601", "O -1.453 -2.628 1.043", "H 1.621 3.166 -1.470", "H 0.965 2.481 0.942", "H 0.671 0.096 -2.962", "H 1.794 -3.703 3.013", "H 0.898 -1.338 -1.215", "H 0.611 0.384 1.812", "H -2.033 3.280 -2.055", "H -1.873 -1.861 0.598", "H -2.011 0.246 0.895"], "the products' complex": ["O 0.079 1.249 -1.549", "Hf -0.704 1.634 0.356", "O -1.321 1.795 2.302", "O -1.220 3.547 -0.064", "O -2.119 0.187 -0.004", "Hf 0.735 -2.350 -0.438", "O 2.039 -1.271 0.590", "O -1.002 -2.304 0.544", "O 0.416 -1.388 -2.146", "O 1.225 1.290 1.041", "O 1.295 -4.245 -0.788", "H 0.889 1.693 -1.837", "H -0.894 1.642 3.154", "H -1.138 3.868 -0.973", "H 1.802 -0.325 0.789", "H -1.487 -1.448 0.455", "H 0.272 -0.409 -2.026", "H 1.370 1.485 1.979", "H 2.102 -4.662 -0.454", "H -2.339 0.013 -0.931"]}, "run_times": ["search by a learned potential (OrbMol-v2) plus a model of solvation, 5 runs (5 to 20 atoms): 34 to 1,487 s each on 16 vCPUs (AMD EPYC, Intel Xeon).", "convergence of saddles, with the descents to their ends, by B3LYP-D4 in C-PCM water, in PySCF (20 atoms): 643 s on 8 vCPUs (AMD EPYC).", "relaxation of the lowest candidates by B3LYP-D4 in C-PCM water, in PySCF, 4 runs (15 to 20 atoms): 58 to 760 s each on 8 vCPUs (AMD EPYC, Intel Xeon).", "vibrations by B3LYP-D4 in C-PCM water, in PySCF, 4 runs (15 to 20 atoms): 311 to 853 s each on 16 vCPUs (AMD EPYC, Intel Xeon).", "def2-TZVPD single points in PySCF, in four functionals in SMD water, and in ωB97M-V also in C-PCM and a vacuum, 7 runs (3 to 20 atoms): 18 to 812 s each on 4 vCPUs (AMD EPYC, Intel Xeon).", "search by a learned potential (OrbMol-v2) plus a model of solvation, 3 runs (3 to 9 atoms): 10 to 290 s each on 4 vCPUs (AMD EPYC).", "relaxation of the lowest candidates by B3LYP-D4 in C-PCM water, in PySCF, 3 runs (3 to 9 atoms): 17 to 189 s each on 4 vCPUs (AMD EPYC).", "vibrations by B3LYP-D4 in C-PCM water, in PySCF, 3 runs (3 to 9 atoms): 7 to 174 s each on 4 vCPUs (AMD EPYC)."]}